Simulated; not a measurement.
{"series": "Capture at the (-1/-2) level of O_i in β-Si₃N₄, alone and with a neighbouring defect", "what_changes": "the neighbour", "about": "These values are gathered from the members' own records, and the series may have further members that aren't given here. A pair of members is compared in the methods that have both. The methods disagree on it if two put it in opposite orders, each by more than any stated margin, and it's otherwise too close to tell if one is within that margin. Signs are counted likewise. A percentage is null where the mean size is within the margin. Agreement between methods doesn't show that they're right.", "quantities": [{"quantity": "the level above the valence band, in eV", "methods_and_checks": ["DFT, in supercells of 120 to 224 sites, with the screened hybrid HSE06, r²SCAN with 1/ε∞ of exact exchange (DD-r²SCAN), the middle-range hybrid HISS and plain r²SCAN. Each has its own band edges and its own curves, along the line between the two charges' minima. A small v is a vacancy. HSE06's levels passed their lab check, missing 55 measured ones, mostly in Si, Ge and GaN, by 0.13 eV on average (10% of the gap), while HISS's and r²SCAN's failed it. HSE06's differences within a host missed by 0.14 eV, nearly their own mean size, its only three in oxides were about 0.4 eV too shallow, and no gate oxide or silicon nitride was checked."], "members": [{"member": "O_i", "note": "-1 is never the stable charge. Its own record has further notes.", "DD-r²SCAN": 2.98, "HISS": 2.86, "r²SCAN": 1.81}, {"member": "C_N–O_i", "note": "It lies on site 2 of N's 2 kinds (3 Si at a mean 1.74 Å in the crystal). -2 is never the stable charge. Its own record has further notes.", "HSE06": 4.91, "DD-r²SCAN": 5.27, "HISS": 5.43, "r²SCAN": 4.0}, {"member": "C_Si–O_i", "note": "-1 is never the stable charge. Its own record has further notes. In C_Si–O_i(-1), C has left its site. In C_Si–O_i(-2), C has left its site.", "HSE06": 2.18, "DD-r²SCAN": 2.82, "HISS": 2.74}, {"member": "O_i–O_i", "HSE06": 2.49, "DD-r²SCAN": 3.16, "HISS": 3.05, "r²SCAN": 1.97}, {"member": "Mg_Si–O_i", "note": "Its own record has further notes.", "HSE06": 1.77, "DD-r²SCAN": 2.31, "HISS": 2.24, "r²SCAN": 1.15}, {"member": "Si_N–O_i", "note": "It lies on site 2 of N's 2 kinds (3 Si at a mean 1.74 Å in the crystal). -2 is never the stable charge.", "HSE06": 5.6, "DD-r²SCAN": 6.26, "HISS": 6.33, "r²SCAN": 4.94}]}, {"quantity": "the mean of the two charges' relaxation energies, in eV"}, {"quantity": "the classical barrier to capturing an electron, in eV, where the level is in the gap and the curves give one under 2.5", "methods_and_checks": ["DFT, in supercells of 120 to 224 sites, with the screened hybrid HSE06, r²SCAN with 1/ε∞ of exact exchange (DD-r²SCAN), the middle-range hybrid HISS and plain r²SCAN. Each has its own band edges and its own curves, along the line between the two charges' minima. A small v is a vacancy. These missed their lab check: half of 16 in HSE06 were 0.12 to 2.3 eV where the measured activation energy is under 0.09, so a high one doesn't show that the real capture is slow."], "members": [{"member": "O_i", "note": "-1 is never the stable charge. Its own record has further notes."}, {"member": "C_N–O_i", "note": "It lies on site 2 of N's 2 kinds (3 Si at a mean 1.74 Å in the crystal). -2 is never the stable charge. Its own record has further notes. HSE06's, DD-r²SCAN's, HISS's and r²SCAN's rest on an extended curve."}, {"member": "C_Si–O_i", "note": "-1 is never the stable charge. Its own record has further notes. In C_Si–O_i(-1), C has left its site. In C_Si–O_i(-2), C has left its site."}, {"member": "O_i–O_i"}, {"member": "Mg_Si–O_i", "note": "Its own record has further notes."}, {"member": "Si_N–O_i", "note": "It lies on site 2 of N's 2 kinds (3 Si at a mean 1.74 Å in the crystal). -2 is never the stable charge.", "DD-r²SCAN": 0.0, "HISS": 0.08}]}, {"quantity": "the classical barrier to capturing a hole, in eV, where the level is in the gap and the curves give one under 2.5", "methods_and_checks": ["DFT, in supercells of 120 to 224 sites, with the screened hybrid HSE06, r²SCAN with 1/ε∞ of exact exchange (DD-r²SCAN), the middle-range hybrid HISS and plain r²SCAN. Each has its own band edges and its own curves, along the line between the two charges' minima. A small v is a vacancy. These missed their lab check: half of 16 in HSE06 were 0.12 to 2.3 eV where the measured activation energy is under 0.09, so a high one doesn't show that the real capture is slow."], "members": [{"member": "O_i", "note": "-1 is never the stable charge. Its own record has further notes. HSE06's, DD-r²SCAN's, HISS's and r²SCAN's rest on an extended curve.", "HSE06": 0.0, "DD-r²SCAN": 0.05, "HISS": 0.01, "r²SCAN": 0.05}, {"member": "C_N–O_i", "note": "It lies on site 2 of N's 2 kinds (3 Si at a mean 1.74 Å in the crystal). -2 is never the stable charge. Its own record has further notes."}, {"member": "C_Si–O_i", "note": "-1 is never the stable charge. Its own record has further notes. In C_Si–O_i(-1), C has left its site. In C_Si–O_i(-2), C has left its site. HSE06's, DD-r²SCAN's, HISS's and r²SCAN's rest on an extended curve."}, {"member": "O_i–O_i", "note": "HSE06's, DD-r²SCAN's, HISS's and r²SCAN's rest on an extended curve.", "r²SCAN": 0.08}, {"member": "Mg_Si–O_i", "note": "Its own record has further notes. HSE06's is 0.1 to 0.3, by where the extension begins. DD-r²SCAN's, HISS's and r²SCAN's rest on an extended curve. In HSE06 the range of the hole's barrier includes an extension from a point at which two orbitals seem to mix, which tends to be too high."}, {"member": "Si_N–O_i", "note": "It lies on site 2 of N's 2 kinds (3 Si at a mean 1.74 Å in the crystal). -2 is never the stable charge. HSE06's is over 2.5."}]}]}